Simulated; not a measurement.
{"formula": "Y2CuAu3Si4", "space_group": "P-4m2", "property": "electric field gradients and quadrupole couplings", "method": {"name": "r²SCAN", "program": "dft", "known_error": "These runs use's own PAW data, which differ from the ground state's."}, "notes": ["The gradients are for atoms at rest. Vzz is the tensor's principal value of largest size. A coupling is the size of eQVzz/h, for the isotope's tabulated quadrupole moment Q (Stone, IAEA, INDC(NDS)-0833, 2021). A site's number counts its element's sites in the structure's order.", "Spin–orbit coupling is left out, which can move the gradients at and beside Au. In our tests it moved some heavy elements' by next to nothing, and Bi's in Bi₂Se₃ by over half."], "caution": "Some of these results are doubtful; see the notes after them.", "values": {"sites": {"Y": {"Vzz_1e21_V_per_m2": 3.53, "asymmetry": 0.22}, "Cu": {"Vzz_1e21_V_per_m2": -1.84, "asymmetry": 0.0, "isotope": "63Cu", "quadrupole_coupling_size_MHz": 9.78, "highest_NQR_line_MHz": 4.89}, "Au1": {"Vzz_1e21_V_per_m2": -14.1, "asymmetry": 0.0, "Vzz_axis": "along c", "isotope": "197Au", "quadrupole_coupling_size_MHz": 186, "highest_NQR_line_MHz": 93.2}, "Au2": {"Vzz_1e21_V_per_m2": -16.0, "asymmetry": 0.02, "Vzz_axis": "along c (towards a neighbouring Si)", "isotope": "197Au", "quadrupole_coupling_size_MHz": 211, "highest_NQR_line_MHz": 106}, "Si1": {"Vzz_1e21_V_per_m2": -3.43, "asymmetry": 0.0}, "Si2": {"Vzz_1e21_V_per_m2": -3.41, "asymmetry": 0.0}, "Si3": {"Vzz_1e21_V_per_m2": -0.56, "asymmetry": 0.23}}}, "structure": {"cell": {"a": 4.073, "c": 10.774}, "sites": [["Y", "2g", 0, 0.5, 0.2311], ["Cu", "1a", 0, 0, 0], ["Au", "1b", 0.5, 0.5, 0], ["Au", "2g", 0, 0.5, 0.6427], ["Si", "1c", 0.5, 0.5, 0.5], ["Si", "1d", 0, 0, 0.5], ["Si", "2g", 0, 0.5, 0.8687]], "relaxed_in": "r²SCAN", "starting_structure": "a calculated one from the Alexandria database"}, "ground_state": {"method": "r²SCAN", "program": "dft", "energy_above_hull_meV_per_atom": 58, "magnetic_order": "none"}, "notes_on_the_results": {"notes": ["By Löwdin's projections in the DFT code, Au1's d orbitals hold 9.53 electrons, and dxy + dx²−y² − (dxz + dyz)/2 − dz² is +0.05, with z along the axis of Vzz; Au2's d orbitals hold 9.49 electrons, and dxy + dx²−y² − (dxz + dyz)/2 − dz² is +0.03, with z along the axis of Vzz. These counts move charge from anions to cations, so they compare only between sites with like neighbours, and to about 0.03 electron. A positive imbalance makes Vzz more positive, but uneven p orbitals, which aren't counted, often outweigh it.", "The gradient at Au1 and Au2 is less sure than the known error says. Those of linear gold(I) were 11 to 38% too small, and those of square-planar gold(III) up to 1.9 mm/s off, most of all where the measured one is near zero.", "At Y, Cu, Si1, Si2 and Si3, a coarser mesh of k-points may change the gradient by up to a quarter, or by 0.04 × 10²¹ V/m² where it is small."]}, "run_times": {"this_property": ["r²SCAN single point with electric field gradients (10 atoms, 2,250 k-points): 81 s on 4 vCPUs (Intel Xeon).", "r²SCAN single point with electric field gradients on a coarser k-mesh as a check (10 atoms, 968 k-points): 72 s on 4 vCPUs (Intel Xeon).", "r²SCAN single point (10 atoms, 486 k-points): 41 s on 4 vCPUs (AMD EPYC).", "Together these used 13 vCPU-minutes."]}}